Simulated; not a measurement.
{"formula": "MgCo2", "space_group": "P6_3/mmc", "property": "magnetic ground state among collinear orders", "method": {"name": "r²SCAN", "program": "dft", "known_error": "On metals of V to Ni other than oxides and halides in our tests, it told rightly whether a magnet has a net moment or is an antiferromagnet in 82 of 96, made strong magnets' net moments 14% too large on average, and gave moments to 13 of 22 that have no magnetic order."}, "notes": ["The moments are spins alone, and a site's is that within a sphere whose radius is about 0.4 of its atom's shortest bond.", "A label such as Co1 counts that element's sites, in the structure's order.", "Moments that are too large can reverse the polarisation's sign, as they do in iron.", "r²SCAN puts the magnetic metals Cr, Fe and Co too low in energy beside many of their compounds, so one that has been made can seem unstable, most of all where that element is among its competing phases.", "In our tests r²SCAN made most magnetic metals' net moments too large, a few by over half. A weak moment can be several times too large, and even a large one may not be real."], "caution": "Some of these results are doubtful; see the notes after them.", "values": {"magnetic_order": "ferromagnetic", "kind_of_order_is_decided_in_this_method": true, "net_moment_μB_per_formula_unit": 3.21, "magnetisation_T": 0.94, "site_moments_μB": {"Mg": -0.1, "Co1": 1.87, "Co2": 1.82}, "spin_polarisation_at_fermi_level_percent": -61, "list_of_orders": [{"order": "parallel spins", "energy_meV_per_magnetic_atom": 0}, {"order": "spins opposed in 2/3 of the Co2–Co2 pairs at 2.37 Å and none of the Co1–Co2 pairs at 2.43 Å", "energy_meV_per_magnetic_atom": 84}, {"order": "spins opposed in none of the Co2–Co2 pairs at 2.37 Å and half of the Co1–Co2 pairs at 2.43 Å", "energy_meV_per_magnetic_atom": 113}]}, "structure": {"cell": {"a": 4.817, "c": 7.885}, "sites": [["Mg", "4f", "1/3", "2/3", 0.0619], ["Co", "2a", 0, 0, 0], ["Co", "6h", 0.8306, 0.6612, 0.25]], "relaxed_in": "r²SCAN", "starting_structure": "a calculated one from the Materials Project"}, "ground_state": {"method": "r²SCAN", "program": "dft", "energy_above_hull_meV_per_atom": 24}, "notes_on_the_results": {"notes": ["By their coarse meshes of k-points, the list's energies can be several meV off.", "The polarisation is averaged over about 0.1 eV, and is negative since it favours the minority spin.", "Another structure of this formula, in space group P6_3/mmc too but with its atoms arranged differently, lies 5 meV per atom below the crystal.", "This is the lowest state found from ten collinear starts. The list's distances and energies, per Co, are from rougher runs with fewer k-points, on the structure relaxed from parallel spins. With the two compared states relaxed and with the full k-points, the best other state lies 67 meV per Co higher. The list leaves out further states, from +124 up."]}}